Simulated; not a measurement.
{"formula": "Tl6VBr8", "space_group": "Fm-3m", "property": "refractive index and optical absorption", "method": {"name": "r²SCAN+U+rVV10 by independent particles, moved to HSE06's gap, without excitons, local fields, phonons or spin–orbit coupling", "program": "dft", "known_error": "We have no test on magnets, and in our tests on 54 other crystals with direct gaps over 1.2 eV, it missed the refractive index measured below the gap by 3% on average."}, "notes": ["In a magnet one shift for all transitions is crude, and those within an ion's own shell, which colour many such crystals, are missing. If p, d or f levels of Tl form a band edge, spin–orbit coupling mixes them, which can brighten a weak or forbidden transition, though not one that parity forbids.", "Spin–orbit coupling, which is left out, narrows the band gap by an estimated 0.21 eV, and may move the onsets by as much.", "HSE06 can hold up moments and open a false gap in a compound that is really a metal, as many with one d electron or a mixed valence are.", "The onsets share the error of HSE06's gap. In our tests on 44 magnetic insulators of 3d metals, HSE06 missed the measured gap, mostly an edge of absorption, by 0.7 eV on average, and was usually too wide.", "The remaining notes are on the crystal's structure and ground state.", "In our tests on five chlorides and bromides, the gap in r²SCAN with a U was up to 1.5 eV too narrow.", "With spin–orbit coupling a gap in r²SCAN+U+rVV10 is usually too narrow, so it needn't be nearer the real one than the gap without.", "r²SCAN+U+rVV10 can choose the wrong magnetic order, or give one to a crystal that really has none."], "caution": "Some of these results are doubtful; see the notes after them.", "values": {"refractive_index_at_long_wavelengths": 2.06, "electronic_permittivity": 4.25, "refractive_index_at_589_nm": 2.16, "abbe_number": null, "onset_of_direct_absorption_at_1_per_μm_eV": 2.98, "onset_above_band_gap_eV": 0.64, "onset_of_direct_absorption_at_10_per_μm_eV": 3.97, "direct_absorption_at_589_nm_per_μm": 0, "efficiency_of_an_ideal_solar_cell_0.5_μm_thick_by_direct_absorption_percent": 4.7}, "structure": {"cell": {"a": 13.04}, "sites": [["Tl", "24d", 0, 0.25, 0.25], ["V", "4a", 0, 0, 0], ["Br", "8c", 0.25, 0.25, 0.25], ["Br", "24e", 0.2071, 0, 0]], "relaxed_in": "r²SCAN+U+rVV10 (U = 1 eV on V)", "starting_structure": "a calculated one, made by putting other elements into a structure from the Materials Project or the Crystallography Open Database and relaxing it with the learned potential PET-OMat"}, "ground_state": {"method": "r²SCAN+U+rVV10", "program": "dft", "energy_above_hull_meV_per_atom": 61, "magnetic_order": "antiferromagnetic", "kind_of_order_is_decided_in_this_method": false}, "notes_on_the_results": {"notes": ["Every transition is moved up by 0.58 eV, which makes the least direct gap 2.34 eV, as in HSE06. That is also its band gap.", "The transition across r²SCAN+U+rVV10's least direct gap is weak: its Kane energy 2|p|²/m is 0.05 eV, as a mean over polarisations. The first transition at that point whose mean Kane energy is 1 eV or more lies 1.12 eV higher.", "Direct absorption that is under 1 per μm, but can still matter in a thick piece, begins at the least direct gap of 2.34 eV.", "The polarisations' onsets lie close together: their spread, from where one reaches 1 per μm to where all do, is 0.02 eV.", "Up to 9 eV, the mean ε₂, smoothed by 0.1 eV, has a peak of 9.2 at 5.9 eV.", "The index rises by 0.0837 from 656 to 486 nm, for an Abbe number of 13.8, which doesn't count, since the crystal absorbs at or near those wavelengths.", "Sunlight (AM1.5G) offers 8.3 mA/cm² above the band gap of 2.34 eV, of which a film 500 nm thick on a mirror, with no reflection at its front, absorbs 2.5. With only the radiative loss of a perfect absorber with that gap, a film's efficiency would be 4.7%.", "The remaining notes are on the crystal's structure and ground state.", "The magnetic order is undecided, since the lowest states are too close to rank with confidence. The spins lie 9.2 Å or more apart and hardly couple, so they would be paramagnetic at all but the lowest temperatures.", "The gap depends on the order: in r²SCAN+U+rVV10 and on the same k-points, another state, with a net moment of 3.0 μB per formula unit, has a gap that is 0.05 eV narrower.", "The ground state's band edges weren't searched for again with spin–orbit coupling, so its gap with that may be too wide."]}, "run_times": {"this_property": ["HSE06 single point with band energies (30 atoms, 8 k-points, bands at 3 k-points, spin-polarised): 69 s on 32 vCPUs (Intel Xeon).", "r²SCAN+U+rVV10 single point with independent-particle optics (30 atoms, 32 k-points, 343 bands, k·p interpolation between the k-points, spin-polarised): 4.1 min on 16 vCPUs (Intel Xeon).", "r²SCAN+U+rVV10 single point with independent-particle optics (30 atoms, 32 k-points, 1 k-point for the optics, 72 empty bands, spin-polarised): 63 s on 16 vCPUs (Intel Xeon).", "Together these used 2.0 vCPU-hours."]}}